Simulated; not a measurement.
{"formula": "Ga2GeO5", "space_group": "Pnnm", "property": "Seebeck coefficient against doping and temperature", "of": {"carriers": "holes"}, "method": {"name": "Boltzmann equation at a constant relaxation time, on HSE06's bands with spin–orbit coupling, as our own script fitted them to its levels and r²SCAN's", "program": "The DFT code and BoltzTraP2 26.3.1", "known_error": "In our only tests with gaps over 1 eV in r²SCAN, on three oxides and TiCoSb, whose gaps reach 2.2 eV, it fell short of all 14 measured coefficients, typically by a third. Our checks add no k-points between the lines that a note describes, so a value can occasionally be off by several times what they show, above all where many bands cross near an edge, as in a supercell."}, "notes": ["Each mass is that of one parabolic band with as many holes and the same conductivity or Seebeck coefficient.", "The values without an axis are for grains of all orientations side by side.", "While one sign of carrier conducts, the coefficient depends on how the relaxation time changes with energy, and not on its length. The second set of values has scattering in proportion to the density of states, which in doped crystals missed measurements by more, nearly always falling short, and sometimes had the wrong sign.", "Doping only moves the Fermi level in the static crystal's bands, which is crude at 10²¹ per cm³. Phonon drag and polarons are left out, and whether the crystal can be so doped or so heated isn't calculated.", "The remaining notes are on the crystal's structure and ground state.", "The gap in r²SCAN is typically 20 to 30% too narrow, by our tests."], "caution": "Some of these results are doubtful; see the notes after them.", "structure": {"cell": {"a": 8.12, "b": 8.286, "c": 5.842}, "sites": [["Ga", "4e", 0, 0, 0.2437], ["Ga", "4g", 0.1304, 0.3601, 0], ["Ge", "4g", 0.2464, 0.7511, 0], ["O", "4g", 0.0741, 0.1367, 0], ["O", "4g", 0.1003, 0.5983, 0], ["O", "4g", 0.4309, 0.638, 0], ["O", "8h", 0.229, 0.8732, 0.2439]], "relaxed_in": "r²SCAN", "starting_structure": "a calculated one from the Materials Cloud three-dimensional crystals database, as copied in the data set Massive Atomic Diversity"}, "values": {"net_doping_per_cm3": [1e+18, 1e+19, 1e+20, 1e+21], "seebeck_coefficient_microvolt_per_K": {"300 K": [748, 549, 352, 162], "600 K": [806, 608, 409, 211], "900 K": [846, 648, 450, 252]}, "seebeck_coefficient_with_scattering_by_density_of_states_microvolt_per_K": {"300 K": [679, 481, 286, 116], "600 K": [790, 592, 395, 206], "900 K": [843, 645, 447, 253]}, "seebeck_coefficient_by_axis_microvolt_per_K": {"a": {"300 K": [748, 550, 353, 164], "600 K": [804, 606, 407, 208], "900 K": [834, 636, 437, 238]}, "b": {"300 K": [744, 545, 348, 157], "600 K": [799, 601, 402, 204], "900 K": [833, 634, 436, 238]}, "c": {"300 K": [767, 568, 371, 180], "600 K": [838, 640, 441, 246], "900 K": [911, 712, 514, 321]}}, "conductivity_over_relaxation_time_1e18_per_ohm_m_s": {"300 K": [0.0052, 0.052, 0.52, 4.6], "600 K": [0.0033, 0.033, 0.33, 3.0], "900 K": [0.0025, 0.025, 0.25, 2.4]}, "conductivity_over_relaxation_time_by_axis_1e18_per_ohm_m_s": {"a": {"300 K": [0.005, 0.05, 0.49, 4.4], "600 K": [0.0032, 0.032, 0.31, 2.9], "900 K": [0.0024, 0.024, 0.23, 2.2]}, "b": {"300 K": [0.009, 0.089, 0.88, 7.7], "600 K": [0.0054, 0.054, 0.53, 4.9], "900 K": [0.004, 0.04, 0.4, 3.7]}, "c": {"300 K": [0.0018, 0.018, 0.18, 1.7], "600 K": [0.0013, 0.013, 0.13, 1.3], "900 K": [0.0013, 0.013, 0.13, 1.3]}}, "fermi_level_below_the_valence_band_top_eV": {"300 K": [-0.16, -0.1, -0.04, 0.03], "600 K": [-0.39, -0.27, -0.15, -0.02], "900 K": [-0.63, -0.45, -0.27, -0.08]}, "conductivity_mass_in_electron_masses": {"300 K": [5.4, 5.4, 5.4, 6.1], "600 K": [8.6, 8.6, 8.6, 9.4], "900 K": [11, 11, 11, 12]}, "seebeck_mass_in_electron_masses": {"300 K": [7.2, 7.2, 7.2, 6.8], "600 K": [5.6, 5.6, 5.6, 5.3], "900 K": [5.1, 5.1, 5.1, 5.0]}, "highest_power_factor_over_relaxation_time_1e10_W_per_m_K2_s": {"300 K": 12, "600 K": 13, "900 K": 15}, "doping_at_that_power_factor_per_cm3": {"300 K": 8e+20, "600 K": 1e+21, "900 K": 1e+21}, "seebeck_coefficient_at_that_power_factor_microvolt_per_K": {"300 K": 180, "600 K": 211, "900 K": 252}, "gap_of_these_bands_eV": 4.47}, "ground_state": {"method": "r²SCAN", "program": "dft", "energy_above_hull_meV_per_atom": 14, "magnetic_order": "none"}, "notes_on_the_results": {"notes": ["The holes are so heavy that they may hop rather than move in bands, which the calculation assumes.", "The bands are r²SCAN's, corrected by a fit to HSE06's own levels at 36 k-points. Near the edges the fit misses a point that is left out of it by about 6 meV, on average.", "The bands have a gap of 4.47 eV, against a gap of 3.29 eV in r²SCAN with spin–orbit coupling.", "Within 0.3 eV of their top, the valence bands have maxima at Γ (one valley), at the zone-boundary point k = (0.5, 0.5, 0) (one valley, shared by 2 bands, 0.03 eV lower), at the zone-boundary point k = (0.5, 0, 0.5) (one valley, 0.07 eV lower), at the zone-boundary point k = (0, 0.5, 0.5) (one valley, 0.08 eV lower) and further off at other points. Here k is in the reciprocal axes of the conventional cell. Valleys with a barrier of under 15 meV between them count as one. Where two bands cross, the interpolation can make the crossing look like a valley.", "The sums count the calculated bands' states within 1.2 eV of the band edges, with BoltzTraP2's limit on the Fermi function's argument (fd._FD_XMAX) set to 60. For the second set, our script finds the mean squared velocity at each energy in bins of 0.005 meV, on up to eight randomly shifted k-meshes.", "BoltzTraP2 interpolated the bands from 316 k-points that symmetry leaves distinct, and misses further points near the edges by about 1 meV. The crystal's lattice planes lie up to 8.3 Å apart, so each k-point near a band edge was put on a line of 12 across the zone, at right angles to those planes. As a check, the sums were repeated with lines of half as many, and with a Fourier series that is smoother from one line to the next, each time with other random shifts. That changes the given tables of Seebeck coefficients and conductivities by 4% or less, with a coefficient's size taken as at least 86 μV/K and at most 500.", "The highest power factor is sought among the dopings of 10¹⁷ to 10²¹ per cm³ that give the coefficient the carriers' own sign, and leave the Fermi level within 0.5 eV of the gap. At 600 and 900 K it is still rising at one of those limits."]}, "run_times": {"this_property": ["r²SCAN+SOC single point with band energies, 9 runs (32 atoms, 24 k-points): from 27 s (bands at 6 k-points) to 4.0 min (bands at 54 k-points) on 16 vCPUs, summing to 13 min.", "Gaussian-process model of a hybrid's correction to the bands, 3 runs: 1 to 2 s each on 4 vCPUs (AMD EPYC), summing to 4 s.", "HSE06+SOC single point with band energies, 5 runs (32 atoms, 12 k-points, bands at 6 k-points, light settings): 1.9 to 2.6 min each on 32 vCPUs (AMD EPYC), summing to 11 min.", "BoltzTraP2, band interpolation and Boltzmann transport, 3 runs (32 atoms, 18 bands): from 23 s to 27 s (both of those: 316 irreducible k-points) on 4 vCPUs (AMD EPYC), summing to 75 s.", "BoltzTraP2, band interpolation and search for valleys (32 atoms, 18 bands, 105 irreducible k-points): 3 s on 4 vCPUs (AMD EPYC).", "Together these used 9.6 vCPU-hours."]}}